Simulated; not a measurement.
{"formula": "Tl2ZrS3", "space_group": "P2_1/m", "property": "dielectric response", "method": {"name": "r²SCAN perturbation theory for the field, and r²SCAN+rVV10 finite displacements for the vibrations, at 0 K", "program": "dft"}, "notes": ["In our tests on crystals that have gaps under 1.5 eV and no Pb or Bi, the electronic permittivity was up to 40% off.", "The indices and the reflectance, at normal incidence, hold well below the gap and above the vibrations, and the polarisability is by Clausius and Mossotti's relation. A single permittivity is a mean over directions, and the single index and the reflectance follow from the mean electronic permittivity. The principal indices are listed lowest first, and the birefringence is their spread.", "Tensors have x along a and y in the plane of a and b, and a Born tensor is that of the atom at its site's listed position, with a row for each direction of the field. An element's sites are numbered in the structure's order.", "The listed frequencies are harmonic, at Γ and transverse, with each degenerate set given once. Stability away from Γ wasn't calculated.", "The values leave out spin–orbit coupling.", "The remaining notes are on the crystal's structure and ground state.", "Without spin–orbit coupling, a narrow gap in r²SCAN+rVV10 of a compound of Sb, Te, Hg or Tl can be too wide as well as too narrow."], "caution": "Some of these results are doubtful; see the notes after them.", "structure": {"cell": {"a": 7.897, "b": 3.77, "c": 10.273, "beta": 97.35}, "sites": [["Tl", "2e", 0.0628, 0.25, 0.1609], ["Tl", "2e", 0.7508, 0.25, 0.5032], ["Zr", "2e", 0.4118, 0.25, 0.8353], ["S", "2e", 0.1358, 0.25, 0.6916], ["S", "2e", 0.456, 0.25, 0.2873], ["S", "2e", 0.6896, 0.25, 0.0154]], "relaxed_in": "r²SCAN+rVV10", "starting_structure": "a measured one from the Crystallography Open Database"}, "values": {"static_permittivity": 27.2, "electronic_permittivity": 8.53, "ionic_permittivity": 18.6, "refractive_index": 2.92, "principal_refractive_indices": [2.871, 2.942, 2.95], "birefringence": 0.079, "reflectance_below_the_gap": 0.24, "electronic_polarisability_Å3_per_formula_unit": 25.9, "static_permittivity_tensor": [[28.0, 0, -2.5], [0, 30.4, 0], [-2.5, 0, 23.1]], "electronic_permittivity_tensor": [[8.54, 0, -0.19], [0, 8.7, 0], [-0.19, 0, 8.37]], "born_charges_e": [{"site": "Tl1", "mean": 2.25, "tensor": [[3.54, 0, -0.59], [0, 1.63, 0], [-0.49, 0, 1.58]]}, {"site": "Tl2", "mean": 2.02, "tensor": [[1.71, 0, -0.1], [0, 1.56, 0], [-0.18, 0, 2.79]]}, {"site": "Zr", "mean": 4.94, "tensor": [[3.66, 0, 0.91], [0, 6.7, 0], [0.88, 0, 4.45]]}, {"site": "S1", "mean": -3.03, "tensor": [[-3.65, 0, -0.37], [0, -2.27, 0], [-0.65, 0, -3.17]]}, {"site": "S2", "mean": -3.07, "tensor": [[-2.59, 0, 0.33], [0, -4.03, 0], [0.73, 0, -2.57]]}, {"site": "S3", "mean": -3.11, "tensor": [[-2.67, 0, -0.18], [0, -3.59, 0], [-0.29, 0, -3.09]]}], "infrared_active_frequencies_cm-1": [39, 40, 48, 53, 72, 86, 153, 171, 171, 200, 229, 237, 271, 292, 324], "permittivity_that_each_adds": [0.14, 0.01, 0.66, 0.16, 4.89, 2.19, 6.49, 0.4, 0.49, 1.27, 0.09, 0.6, 0.6, 0.57, 0.07], "other_optical_frequencies_cm-1": [32, 34, 41, 42, 49, 52, 73, 97, 132, 161, 164, 187, 199, 235, 255, 274, 280, 324], "highest_polar_longitudinal_frequency_cm-1": 345}, "ground_state": {"method": "r²SCAN+rVV10", "program": "dft", "energy_above_hull_meV_per_atom": 0, "magnetic_order": "none"}, "notes_on_the_results": {"notes": ["The least direct gap is only 1.03 eV in r²SCAN+rVV10, whose gaps are usually too narrow, so the electronic permittivity and the figures that grow with it may be too large. In our tests r²SCAN's ε∞ was 7% above measurement in GaAs, but 29% in Cu₂O, whose band edge has d states.", "Of the 18.6 that the ions add to the mean permittivity, 6.49 comes from the vibration at 153 cm⁻¹ (kinetic energy 68% S and 31% Zr), 4.89 from that at 72 cm⁻¹ (40% Tl, 35% S and 25% Zr) and 2.19 from that at 86 cm⁻¹ (53% Tl, 28% S and 19% Zr). The lowest vibration that adds 0.1 or more is at 39 cm⁻¹ (90% Tl), and adds 0.14. The polar vibrations' mean frequency, weighted by what each adds and taken over inverse squares, is 95 cm⁻¹.", "The lowest optical vibration's kinetic energy is 97% Tl, and the highest one's 96% S.", "The structure's symmetry forbids piezoelectricity."], "on_the_method": {"known_error": "In our tests against measurements, in r²SCAN, electronic permittivities over 5, in transition metals' compounds, were typically 16% too high (12 crystals), and static ones from 20 to 40 were 16% off (20, mostly measured at room temperature)."}}, "run_times": {"this_property": ["r²SCAN+rVV10 finite-difference Γ-point phonons with their ground state (12 atoms, 72 k-points): 78 s on 16 vCPUs (AMD EPYC).", "r²SCAN DFPT permittivity and Born charges with their ground state (12 atoms, 72 k-points, further k-points of its own for the field's response): 56 s on 16 vCPUs (AMD EPYC).", "Together these used 36 vCPU-minutes."]}}